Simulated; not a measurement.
{"formula": "MnFe2Co3Sn6", "space_group": "P2/m", "property": "relaxed structure and formation energy", "method": {"name": "r²SCAN", "program": "dft", "known_error": "On magnetic metals in our tests, it missed measured formation enthalpies by 0.08 eV per atom and volumes by 2% on average. Its competing phases and elements may have used any of our builds. Put on one zero, their energies agreed within 0.13 meV per atom in nine of ten, but about one magnetic run in fifty ended in another state."}, "notes": ["A learned potential took the relaxation's first steps, and DFT finished it. No distortion of lower symmetry was looked for, except any that an order of spins or orbitals brings, so the crystal may be unstable against one.", "The values with spin–orbit coupling rest on a further run, with no atom moved and the spins started along c. All the others leave it out.", "The hull is built from a list of measured and predicted phases of these elements, in the same method. Most of those were relaxed by a learned potential and then loosely by DFT, which in a few left the potential's cell as it was.", "In our tests the cohesive energies of 22 transition metals missed by 0.4 eV per atom on average, and a compound carries its elements' errors in proportion.", "The states at the Fermi level are averaged over about 0.1 eV.", "A label such as Fe1 counts that element's sites, in the structure's order.", "Our list of phases has no other structure of this formula, so none was compared.", "r²SCAN puts the magnetic metals Cr, Fe and Co too low in energy beside many of their compounds, so one that has been made can seem unstable, most of all where that element is among its competing phases. In our tests, the formation energies of CoSb, Co₂P, Zr₂Co, HfCo₂, FeGe, FeSi and Cr₃Si lay about 0.1 to 0.2 eV per atom above measured ones, but those of Pt's alloys with Cr or Fe (CrPt₃, FePt, FePt₃ and Fe₃Pt) lay about as far below. r²SCAN puts grey tin, the reference for Sn, about 0.1 eV per atom too far below white tin, the metal (against the real difference in Mehl et al., arXiv:2010.07168). So a metal's formation energy can be about 0.1 eV too high for each Sn atom, as our fit to measured intermetallics also finds, with a wide scatter. That changes its energy above the hull only where elemental Sn is a competing phase.", "r²SCAN can give a metal moments that are too large, or that the real one lacks, and can choose the wrong order."], "caution": "Some of these results are doubtful; see the notes after them.", "values": {"formation_energy_eV_per_atom": 0.044, "energy_above_hull_meV_per_atom": 159, "cohesive_energy_eV_per_atom": 3.81, "band_gap_eV": 0.0, "states_at_fermi_level_per_eV_per_atom": 0.4, "unenhanced_sommerfeld_coefficient_mJ_per_K2_per_mol_of_atoms": 0.93, "density_g_per_cm3": 8.09, "volume_Å3_per_atom": 18.05, "magnetic_order": "antiferromagnetic", "kind_of_order_is_decided_in_this_method": true, "net_moment_μB_per_formula_unit": 0.0, "formation_energy_with_spin_orbit_eV_per_atom": 0.045, "band_gap_with_spin_orbit_eV": 0.0, "states_at_fermi_level_with_spin_orbit_per_eV_per_atom": 0.4, "dimensions_of_bonding": 3, "is_polar": false, "nearest_neighbours_Å": {"Fe–Co": 2.55, "Mn–Co": 2.59, "Fe–Sn": 2.61, "Co–Sn": 2.62}, "neighbours": {"Mn": "2 Co at 2.59 Å, 2 Fe at 2.63 Å and 6 Sn (2 at 2.69 and 4 at 2.70 Å)", "Fe1": "2 Co at 2.55 Å, 2 Mn at 2.63 Å and 6 Sn (4 at 2.69 and 2 at 2.74 Å)", "Fe2": "6 Sn (2 at 2.61 and 4 at 2.71 Å) and 4 Co (2 at 2.63 and 2 at 2.77 Å)", "Co1": "6 Sn (2 at 2.62 and 4 at 2.71 Å), 2 Fe at 2.63 Å and 2 Co at 2.75 Å", "Co2": "2 Fe at 2.55 and 2.77 Å, 1 Mn at 2.59 Å, 6 Sn (1 at 2.62, 3 at 2.65 and 2 at 2.73 Å) and 1 Co at 2.75 Å", "Sn1": "2 Fe at 2.61 and 2.74 Å, 3 Co (2 at 2.62 and 1 at 2.65 Å) and 1 Mn at 2.69 Å", "Sn2": "4 Co (2 at 2.71 and 2 at 2.73 Å), 2 Fe at 2.71 Å and 3 Sn (1 at 3.04, 1 at 3.10 and 1 at 3.12 Å)", "Sn3": "2 Co at 2.65 Å, 2 Fe at 2.69 Å, 2 Mn at 2.70 Å and 3 Sn (2 at 3.04 and 1 at 3.06 Å)"}, "lowest_mixture_of_other_formulas": [{"formula": "Sn", "share_of_atoms": 0.491}, {"formula": "MnFe3Co4", "space_group": "P4/mmm", "share_of_atoms": 0.444, "formation_energy_eV_per_atom": -0.233, "structure_is_from": "Alexandria"}, {"formula": "Co2MnSn", "space_group": "Fm-3m", "share_of_atoms": 0.037, "formation_energy_eV_per_atom": -0.132, "structure_is_from": "the Materials Project"}, {"formula": "Mn2Co", "space_group": "I4/mmm", "share_of_atoms": 0.028, "formation_energy_eV_per_atom": -0.227, "structure_is_from": "our own calculations"}], "energy_above_that_mixture_meV_per_atom": 159}, "structure": {"cell": {"a": 5.265, "b": 4.438, "c": 9.274, "beta": 89.17}, "sites": [["Mn", "1a", 0, 0, 0], ["Fe", "1d", 0.5, 0, 0], ["Fe", "1g", 0.5, 0, 0.5], ["Co", "1c", 0, 0, 0.5], ["Co", "2m", 0.2512, 0, 0.2384], ["Sn", "2m", 0.2468, 0, 0.7436], ["Sn", "2n", 0.2509, 0.5, 0.4107], ["Sn", "2n", 0.2491, 0.5, 0.0831]], "relaxed_in": "r²SCAN", "before_relaxation": {"source": "a calculated one, made by putting other elements into a structure from the Materials Project or the Crystallography Open Database and relaxing it with the learned potential PET-OMat", "space_group": "P2/m", "cell": {"a": 5.284, "b": 4.357, "c": 9.301, "beta": 92.21}, "sites": [["Mn", "1a", 0, 0, 0], ["Fe", "1d", 0.5, 0, 0], ["Fe", "1g", 0.5, 0, 0.5], ["Co", "1c", 0, 0, 0.5], ["Co", "2m", 0.2535, 0, 0.2509], ["Sn", "2m", 0.2483, 0, 0.7488], ["Sn", "2n", 0.2408, 0.5, 0.4146], ["Sn", "2n", 0.2613, 0.5, 0.0869]]}}, "notes_on_the_results": {"notes": ["The formation energy is relative to antiferromagnetic δ-Mn (lower in r²SCAN than its usual form), ferromagnetic bcc Fe, ferromagnetic fcc Co (lower in r²SCAN than its usual form) and grey Sn.", "Against the structure on which the magnetic orders were first compared, the lowest one's relaxation strains the crystal by up to 2.2% and shifts atoms by up to 0.11 Å."]}, "run_times": {"relaxation_and_ground_state": ["r²SCAN single point (12 atoms, 48 k-points, spin-polarised): 27 s on 4 vCPUs (AMD EPYC).", "r²SCAN single point, 37 runs (spin-polarised): from 15 s (12 atoms, 216 k-points, light settings) to 90 s (24 atoms, 120 k-points, light settings) on 16 vCPUs (AMD EPYC), summing to 18 min.", "r²SCAN relaxation, 9 runs (spin-polarised): from 34 s (12 atoms, 180 k-points, 6 steps) to 74 s (24 atoms, 98 k-points, 6 steps) on 16 vCPUs (AMD EPYC), summing to 7.8 min.", "r²SCAN single point with band energies (24 atoms, 224 k-points, bands at 174 k-points, spin-polarised): 3.0 min on 16 vCPUs (AMD EPYC).", "r²SCAN single point with density of states (24 atoms, 54 k-points, 432-point k-mesh for the density of states, spin-polarised): 88 s on 16 vCPUs (AMD EPYC).", "r²SCAN+SOC single point with density of states (24 atoms, 54 k-points, 432-point k-mesh for the density of states): 3.6 min on 16 vCPUs (AMD EPYC).", "Together these used 9.0 vCPU-hours."]}}